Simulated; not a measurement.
{"formula": "C2H8ONI", "space_group": "P-1", "property": "relaxed structure and formation energy", "method": {"name": "r²SCAN+rVV10", "program": "dft", "known_error": "On molecular and organic crystals with hydrogen in our tests, none with a Hubbard U, it put 14 formation energies 0.1 eV per atom below their measured enthalpies, and made volumes 5% too small, on average. Its competing phases and elements may have used any of our builds. Put on one zero, their energies agreed within 0.13 meV per atom in nine of ten, but about one magnetic run in fifty ended in another state."}, "notes": ["The values with spin–orbit coupling rest on a further run, with no atom moved. All the others leave it out.", "The hull is built from a list of measured and predicted phases of these elements, in the same method. Most of those were relaxed by a learned potential and then loosely by DFT, which in a few left the potential's cell as it was.", "The formation energy leaves out zero-point energy, which matters with so much hydrogen, and in our tests those of compounds rich in N–H bonds lay 0.06 to 0.19 eV per atom below their measured enthalpies.", "The cohesive energy is relative to free atoms, and not to free molecules.", "An organic compound can lie far above the hull and still keep, since its bonds change only over high barriers.", "A label such as C1 counts that element's sites, in the structure's order.", "The formation energy is relative to graphite, H₂ molecules, O₂ molecules, N₂ molecules and solid I₂.", "Our list of phases has no other structure of this formula, so none was compared.", "In a crystal of molecules, the gap in r²SCAN+rVV10 was typically 35 to 45% narrower than by G₀W₀ in our tests.", "With spin–orbit coupling a gap in r²SCAN+rVV10 is usually too narrow, so it needn't be nearer the real one than the gap without."], "structure": {"cell": {"a": 4.616, "b": 7.452, "c": 8.106, "alpha": 85.34, "beta": 78.1, "gamma": 77.47}, "sites": [["C", "2i", 0.0635, 0.1897, 0.0856], ["C", "2i", 0.1249, 0.3536, 0.1604], ["H", "2i", 0.0136, 0.766, 0.0328], ["H", "2i", 0.0806, 0.541, 0.8064], ["H", "2i", 0.0696, 0.9991, 0.7489], ["H", "2i", 0.1007, 0.2437, 0.4084], ["H", "2i", 0.2702, 0.0845, 0.0565], ["H", "2i", 0.2918, 0.414, 0.0705], ["H", "2i", 0.2842, 0.4163, 0.3651], ["H", "2i", 0.4578, 0.2108, 0.2907], ["O", "2i", 0.1653, 0.8867, 0.8038], ["N", "2i", 0.2491, 0.3004, 0.3166], ["I", "2i", 0.3599, 0.756, 0.3353]], "relaxed_in": "r²SCAN+rVV10", "before_relaxation": {"source": "a measured one from the Crystallography Open Database", "space_group": "P-1", "cell": {"a": 4.656, "b": 7.543, "c": 8.179, "alpha": 85.23, "beta": 78.09, "gamma": 77.54}, "sites": [["C", "2i", 0.0649, 0.186, 0.0931], ["C", "2i", 0.1281, 0.3473, 0.1656], ["H", "2i", 0.0004, 0.7765, 0.0146], ["H", "2i", 0.059, 0.5596, 0.8098], ["H", "2i", 0.0844, 0.9856, 0.751], ["H", "2i", 0.1118, 0.2458, 0.3989], ["H", "2i", 0.2507, 0.0915, 0.071], ["H", "2i", 0.2755, 0.4012, 0.0826], ["H", "2i", 0.2836, 0.3939, 0.3634], ["H", "2i", 0.4221, 0.2102, 0.2991], ["O", "2i", 0.1624, 0.8874, 0.7953], ["N", "2i", 0.2481, 0.2941, 0.322], ["I", "2i", 0.3642, 0.7473, 0.3306]]}}, "values": {"formation_energy_eV_per_atom": -0.426, "energy_above_hull_meV_per_atom": 100, "cohesive_energy_eV_per_atom": 3.75, "band_gap_eV": 4.64, "gap_is_direct": false, "least_direct_gap_eV": 4.66, "density_g_per_cm3": 2.36, "volume_Å3_per_atom": 10.24, "magnetic_order": "none", "formation_energy_with_spin_orbit_eV_per_atom": -0.424, "band_gap_with_spin_orbit_eV": 4.46, "least_direct_gap_with_spin_orbit_eV": 4.46, "dimensions_of_bonding": 0, "is_polar": false, "nearest_neighbours_Å": {"H–O": 0.98, "H–N": 1.03, "C–H": 1.09, "H–I": 2.55}, "neighbours": {"C1": "2 H at 1.09 Å (107° apart), 1 O at 1.43 Å and 1 C at 1.51 Å (O–C–C 111°)", "C2": "2 H at 1.09 Å (109° apart), 1 N at 1.49 Å and 1 C at 1.51 Å (N–C–C 112°)", "H1, H2, H5 and H6": "1 C at 1.09 Å", "H3": "1 O at 0.98 Å, facing 1 I at 2.55 Å (O–H···I 158°)", "H4 and H7": "1 N at 1.03 Å, facing 1 I at 2.62 to 2.65 Å (N–H···I 152 to 156°)", "H8": "1 N at 1.04 Å, facing 1 O at 1.77 Å (N–H···O 162°)", "O": "1 H at 0.98 Å and 1 C at 1.43 Å", "N": "3 H (2 at 1.03 and 1 at 1.04 Å) and 1 C at 1.49 Å", "I": "3 H (1 at 2.55, 1 at 2.62 and 1 at 2.65 Å)"}, "lowest_mixture_of_other_formulas": [{"formula": "NH4I", "space_group": "P4/nmm", "share_of_atoms": 0.462, "formation_energy_eV_per_atom": -0.499, "structure_is_from": "the Materials Project"}, {"formula": "H2O", "space_group": "R-3", "share_of_atoms": 0.231, "formation_energy_eV_per_atom": -1.067, "structure_is_from": "the Materials Project"}, {"formula": "CH4", "space_group": "I-43m", "share_of_atoms": 0.192, "formation_energy_eV_per_atom": -0.258, "structure_is_from": "the Materials Project"}, {"formula": "C", "share_of_atoms": 0.115}], "energy_above_that_mixture_meV_per_atom": 100}, "measured": ["Measured at 150 K: a = 4.656 Å, b = 7.543 Å, c = 8.179 Å, α = 85.23°, β = 78.09° and γ = 77.54° (Kohrt et al., Acta Crystallographica E, 2014; COD 2239520). The relaxed volume is 2.9% smaller. In the measured cell, the relaxed fractional coordinates put every atom but H within 0.08 Å of its measured place, and every H within 0.18 Å. A measured place of H is often rough, above all where it was found with X-rays, which hardly see H and put it too near the atom that it is bonded to.", "Measured: volume 10.55 Å³/atom (150 K, diffraction)."], "notes_on_the_results": {"notes": ["DFT reaches this structure both by itself and after a learned potential has taken the relaxation's first steps. No distortion of lower symmetry was looked for, except any that an order of spins or orbitals brings, so the crystal may be unstable against one.", "The strongest bonds, judged by their lengths, form separate C₂H₈ON groups and single I atoms, and the shortest contact between those is H–O at 1.77 Å. That joins two of one kind of part, and not parts of different kinds. Between atoms other than H it is O–N at 2.78 Å.", "No moments survive from a start with parallel spins.", "The band gap is indirect, from the zone-boundary point k = (0, 0.5, 0.5) to Γ. The least direct gap lies at Γ. Here k is in the reciprocal axes of the conventional cell."]}, "run_times": {"relaxation_and_ground_state": ["The learned potential PET-MAD, first guess at the structure, which DFT may not use (26 atoms): 20 s on 4 vCPUs (AMD EPYC).", "r²SCAN+rVV10 single point, 2 runs (26 atoms, 40 k-points, spin-polarised): 8 s each on 16 vCPUs (AMD EPYC).", "r²SCAN+rVV10 single point (26 atoms, 24 k-points): 8 s on 4 vCPUs (AMD EPYC).", "r²SCAN+rVV10 relaxation, 3 runs (26 atoms): from 12 s (168 k-points, 2 steps) to 20 s (40 k-points, 13 steps) on 16 vCPUs (AMD EPYC), summing to 46 s.", "r²SCAN+rVV10 single point with band energies, 2 runs (26 atoms, 40 k-points): 5 s (bands at 31 k-points) and 9 s (bands at 155 k-points) on 16 vCPUs (AMD EPYC).", "r²SCAN+rVV10+SOC single point with band energies, 2 runs (26 atoms, 24 k-points): 11 s (with a search for the band edges over many further k-points) and 13 s (bands at 14 k-points) on 16 vCPUs (AMD EPYC).", "Together these used 29 vCPU-minutes."]}}